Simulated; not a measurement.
{"formula": "ScVNi2Sn2", "space_group": "Pmn2_1", "property": "electric field gradients and quadrupole couplings", "method": {"name": "r²SCAN", "program": "our DFT code", "known_error": "In our tests on 74 crystals, 83 quadrupole couplings of various elements lay typically 10% from the measured ones, and within 25% four times in five, though small ones can be far off."}, "notes": ["The gradients are for atoms at rest. Vzz is the tensor's principal value of largest size. A coupling is the size of eQVzz/h, for the isotope's tabulated quadrupole moment Q (Stone, IAEA, INDC(NDS)-0833, 2021). A site's number counts its element's sites in the structure's order.", "Spin–orbit coupling is left out, which can move the gradients at and beside Sn. In our tests it moved some heavy elements' by next to nothing, and Bi's in Bi₂Se₃ by over half.", "The remaining notes are on the crystal's structure and ground state.", "In an intermetallic compound, boride, carbide or silicide of a transition metal, the gap in r²SCAN can be too wide as well as too narrow."], "caution": "Some of these results are doubtful; see the notes after them.", "values": {"sites": {"Sc": {"Vzz_1e21_V_per_m2": 0.99, "asymmetry": 0.38, "isotope": "45Sc", "quadrupole_coupling_size_MHz": 5.25, "highest_NQR_line_MHz": 1.11}, "V": {"Vzz_1e21_V_per_m2": -1.91, "asymmetry": 0.28, "Vzz_axis": "at 21° to its shortest bond (to Ni)", "isotope": "51V", "quadrupole_coupling_size_MHz": 2.4, "highest_NQR_line_MHz": 0.509}, "Ni1": {"Vzz_1e21_V_per_m2": -2.36, "asymmetry": 0.11, "isotope": "61Ni", "quadrupole_coupling_size_MHz": 9.23, "highest_NQR_line_MHz": 4.63}, "Ni2": {"Vzz_1e21_V_per_m2": 4.64, "asymmetry": 0.17, "isotope": "61Ni", "quadrupole_coupling_size_MHz": 18.2, "highest_NQR_line_MHz": 9.13}, "Sn1": {"Vzz_1e21_V_per_m2": 1.48, "asymmetry": 0.25}, "Sn2": {"Vzz_1e21_V_per_m2": 1.24, "asymmetry": 0.84}}}, "structure": {"cell": {"a": 4.204, "b": 8.392, "c": 5.965}, "sites": [["Sc", "2a", 0, 0.1224, 0], ["V", "2a", 0, 0.6257, 0.0203], ["Ni", "2a", 0, 0.3881, 0.2725], ["Ni", "2a", 0, 0.8558, 0.2431], ["Sn", "2a", 0, 0.1304, 0.4968], ["Sn", "2a", 0, 0.6214, 0.5264]], "relaxed_in": "r²SCAN", "starting_structure": "a calculated one from the Open Quantum Materials Database"}, "ground_state": {"method": "r²SCAN", "program": "our DFT code", "energy_above_hull_meV_per_atom": 0, "magnetic_order": "none"}, "notes_on_the_results": {"notes": ["By Löwdin's projections, V's d orbitals hold 3.89 electrons, and dxy + dx²−y² − (dxz + dyz)/2 − dz² is −0.14, with z along the axis of Vzz. These counts move charge from anions to cations, so they compare only between sites with like neighbours, and to about 0.03 electron. A positive imbalance makes Vzz more positive, but uneven p orbitals, which aren't counted, often outweigh it.", "The gradient at Ni1 and Ni2 is less sure than the known error says. In our repeats of gradients over 0.3 × 10²¹ V/m² that passed our other checks, our DFT code's and VASP's sizes differed by over a quarter at 17 of 48 sites of Ni and 12 of 44 of Ir, against 4% of all others.", "Where the asymmetry is near 1, Vzz's sign and axis say little."]}, "run_times": {"this_property": ["Our DFT code, r²SCAN single point with electric field gradients (12 atoms, 200 k-points): 43 s on 4 vCPUs (AMD EPYC).", "Our DFT code, r²SCAN single point (12 atoms, 200 k-points): 55 s on 4 vCPUs (AMD EPYC).", "Together these used 6.5 vCPU-minutes."]}}